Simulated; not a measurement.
{"formula": "MgPt2Cu", "space_group": "I4/mmm", "property": "optical response and colour of a metal", "method": {"name": "r²SCAN", "program": "dft", "known_error": "In our tests on 21 metals, its reflectance near 633 nm missed the measured one by 4 percentage points in the median, but by 19 to 28 in copper, TiN and AuAl₂, and in an earlier test by 38 in VN."}, "notes": ["The spectrum is that of independent particles, without local fields or spin–orbit coupling. The free electrons' damping isn't calculated, but taken as 0.1 eV. The transitions between bands are smeared by 0.1 eV, and their lifetimes, which would smooth peaks and dips, are left out.", "A reflectance is a flat surface's at normal incidence, and the colour is that of its mirror reflection in daylight. They and ε are means over polarisations. The film is free-standing and has that mean ε, and the sunlight is AM1.5G. The sphere is far smaller than the wavelength, and a value for a range is a mean over photon energy.", "r²SCAN puts the filled d bands of Cu too high, so any transitions from them begin too low, in a true metal by some tenths of an eV.", "The lowest plasmon is taken as the first energy at which ε₁ rises through zero with an ε₂ under 2, or under 5 if that zero is sharp. The strongest peak of energy loss can lie far higher. Over 8 eV ε₁ often grazes zero, so the plasmon can be many eV wide, and another zero could have counted. Its energy hasn't been tested against measurement."], "structure": {"cell": {"a": 3.972, "c": 7.312}, "sites": [["Mg", "2a", 0, 0, 0], ["Pt", "4d", 0, 0.5, 0.25], ["Cu", "2b", 0, 0, 0.5]], "relaxed_in": "r²SCAN", "starting_structure": "a calculated one from the Alexandria database"}, "values": {"unscreened_plasma_energy_of_free_electrons_eV": 6.71, "least_unscreened_plasma_energy_over_polarisations_eV": 6.26, "polarisation_of_plasmon_and_onset": "none, as they are those of the mean ε", "lowest_plasmon_eV": 17.54, "interband_onset_eV": null, "reflectance_percent": {"450 nm": 54, "550 nm": 53, "633 nm": 62, "650 nm": 63}, "permittivity_at_633_nm": {"ε1": -7.9, "ε2": 15}, "interband_ε2": {"0.5 eV": 39, "0.75 eV": 31, "1 eV": 24, "1.25 eV": 23, "1.5 eV": 20, "2 eV": 14, "3 eV": 11, "5 eV": 5.9}, "plasmonic_quality_−ε1/ε2_at_633_nm": 0.54, "colour_CIELAB": {"L*": 79, "a*": 4, "b*": 1, "C*": 4}, "sunlight_absorbed_by_an_opaque_piece_percent": 33, "daylight_through_a_10_nm_film_percent": 30, "width_of_hyperbolic_range_eV": 0.0, "absorption_of_a_small_sphere_in_water_um2_per_um3": {"400 to 700 nm": 19, "700 to 1350 nm": 4.8}, "mean_interband_ε2_from_800_to_2500_nm": 27}, "ground_state": {"method": "r²SCAN", "program": "dft", "energy_above_hull_meV_per_atom": 22, "magnetic_order": "none"}, "notes_on_the_results": {"notes": ["The free electrons' plasma energy is 6.71 eV (6.9 across c and 6.3 along c). The mean ε₁ first rises through zero at 6.88 eV, but with an ε₂ of 4.1 that is too damped to count as a plasmon. With such a loss a zero counts only if its width is under a fifth of its energy, and this one's width is more than that energy. The lowest zero that is sharp, or has little loss, is the plasmon at 17.54 eV.", "The mean ε₂ of the transitions between bands is already over 1 at 0.3 eV, the lowest energy that is looked at, so no onset is given. A clear window, in which it stays under 1 just above the plasmon, is looked for only where the plasmon lies under 5 eV.", "The absorption of a small sphere of it in water has no strong, clear peak between 0.5 and 5 eV, but rises to 72 μm² per μm³ by 5 eV. The sphere's plasmon needs ε₁ near −3.5 and a small ε₂.", "From 6.61 eV to 7.06 eV, ε₁ is negative for one polarisation and positive for another, and that is the widest of several such stretches. But to count as hyperbolic it has to be larger in size than ε₂ in both, and no such range is 0.05 eV wide. Within that stretch it comes nearest at 6.74 eV, where ε is −0.16 + 4.0i across c and 0.17 + 4.2i along c.", "The remaining notes are on the crystal's structure and ground state.", "The crystal lies 22 meV per atom above another structure of this formula, one from OQMD in space group P4/mmm."]}, "run_times": {"this_property": ["r²SCAN single point with independent-particle optics (4 atoms, 1,024 k-points, 63 bands, k·p interpolation between the k-points): 94 s on 4 vCPUs (Intel Xeon)."]}}